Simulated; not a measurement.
{"formula": "RhPt4Zn5", "space_group": "P4/mmm", "property": "electric field gradients and quadrupole couplings", "method": {"name": "r²SCAN", "program": "dft", "known_error": "These runs use's own PAW data, which differ from the ground state's."}, "notes": ["The gradients are for atoms at rest. Vzz is the tensor's principal value of largest size. A coupling is the size of eQVzz/h, for the isotope's tabulated quadrupole moment Q (Stone, IAEA, INDC(NDS)-0833, 2021). A site's number counts its element's sites in the structure's order.", "Spin–orbit coupling is left out, which can move the gradients at and beside Pt. In our tests it moved some heavy elements' by next to nothing, and Bi's in Bi₂Se₃ by over half."], "caution": "Some of these results are doubtful; see the notes after them.", "structure": {"cell": {"a": 3.067, "c": 14.812}, "sites": [["Rh", "1a", 0, 0, 0], ["Pt", "2g", 0, 0, 0.1985], ["Pt", "2g", 0, 0, 0.3997], ["Zn", "1d", 0.5, 0.5, 0.5], ["Zn", "2h", 0.5, 0.5, 0.095], ["Zn", "2h", 0.5, 0.5, 0.2982]], "relaxed_in": "r²SCAN", "starting_structure": "a calculated one from the Alexandria database"}, "values": {"sites": {"Rh": {"Vzz_1e21_V_per_m2": null}, "Pt1": {"Vzz_1e21_V_per_m2": -7.6, "asymmetry": 0.0, "Vzz_axis": "along c"}, "Pt2": {"Vzz_1e21_V_per_m2": -4.61, "asymmetry": 0.0, "Vzz_axis": "along c"}, "Zn1": {"Vzz_1e21_V_per_m2": 0.61, "asymmetry": 0.0, "isotope": "67Zn", "quadrupole_coupling_size_MHz": 1.79, "highest_NQR_line_MHz": 0.538}, "Zn2": {"Vzz_1e21_V_per_m2": 0.33, "asymmetry": 0.0, "isotope": "67Zn", "quadrupole_coupling_size_MHz": 0.962, "highest_NQR_line_MHz": 0.289}, "Zn3": {"Vzz_1e21_V_per_m2": 0.59, "asymmetry": 0.0, "isotope": "67Zn", "quadrupole_coupling_size_MHz": 1.73, "highest_NQR_line_MHz": 0.519}}}, "ground_state": {"method": "r²SCAN", "program": "dft", "energy_above_hull_meV_per_atom": 33, "magnetic_order": "none"}, "notes_on_the_results": {"notes": ["In 10²¹ V/m², Vzz comes out as −0.25 (asymmetry 0.00) at Rh. That isn't given as a value, since it changes much with the k-points.", "By Löwdin's projections in the DFT code, Pt1's d orbitals hold 9.34 electrons, and dxy + dx²−y² − (dxz + dyz)/2 − dz² is +0.01, with z along the axis of Vzz; Pt2's d orbitals hold 9.34 electrons, and dxy + dx²−y² − (dxz + dyz)/2 − dz² is +0.02, with z along the axis of Vzz. These counts move charge from anions to cations, so they compare only between sites with like neighbours, and to about 0.03 electron. A positive imbalance makes Vzz more positive, but uneven p orbitals, which aren't counted, often outweigh it.", "The gradient at Pt1 and Pt2 is what is left of large parts that cancel.", "At Zn1, Zn2 and Zn3, a coarser mesh of k-points may change the gradient by up to a quarter, or by 0.04 × 10²¹ V/m² where it is small.", "We haven't compared a gradient at Pt1 and Pt2 with measurement, so the known error doesn't cover it."]}, "run_times": {"this_property": ["r²SCAN single point with electric field gradients (10 atoms, 2,888 k-points): 57 s on 4 vCPUs (Intel Xeon).", "r²SCAN single point with electric field gradients on a coarser k-mesh as a check (10 atoms, 1,350 k-points): 20 s on 4 vCPUs (Intel Xeon).", "r²SCAN single point (10 atoms, 676 k-points): 29 s on 4 vCPUs (AMD EPYC).", "Together these used 7.1 vCPU-minutes."]}}